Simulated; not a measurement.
{"material": "amorphous SiO₂/largely crystalline HfO₂ with an oxide layer of 50% Li and 50% Nb", "family": "dipole layers between amorphous silica and largely crystalline hafnia", "design": {"dopant": "Li", "codopant": "Nb", "share": 50}, "added_cations_1e14_per_cm2": {"Li": 3.63, "Nb": 3.63}, "method": "Learned potentials made this structure. NEP89 quenched the two films, and PET-MAD relaxed them, and then, with every mass set to 25 u, melted the middle of the stack at 5000 K, held it at 3200 K for 4.5 ps, cooled it to 1400 K in 9 ps and then to 100 K, and relaxed it. r²SCAN at 500 eV (PAW, Γ point, dipole correction) then relaxed it for up to 12 steps, towards 0.12 eV/Å. Atoms tagged 0 stayed where the potentials put them, and those tagged 2 moved as one body. The undoped stacks' and crystalline oxides' values were calculated beforehand in the DFT code, with the same PAW files. A threshold shift is the vacuum step of a blank, which is the same stack with a layer of HfO₂, less this stack's.", "check_against_measurements": "This method missed its check: for six elements, differences between mean shifts were 0.32 V off, where 0.25 was allowed and predicting no change gives 0.44. That supports a large change's direction, and not its size. The other quantities are unchecked. No measured shift was compared for Li. No measured shift was compared for Nb.", "limits": "There is no silicon channel, gate metal or fixed charge, and the layer was put at the interface by hand. The potentials have no explicit long-range electrostatics. PET-MAD's energies favour large dipoles more than r²SCAN's do, so it probably exaggerates differences between layers. The slab's free faces can set its gap. The melt's height is fixed by an assumed volume for each oxide, which the added thickness mostly repeats.", "note": "This is one small glass. Its step scatters from glass to glass by 0.6 to 1.2 V, depending on the layer, so only the mean of many is a prediction. A state's shares are as the DFT code divides it among the atoms, and another division would give other shares.", "zero_of_the_shifts": "The blank only adds HfO₂ to HfO₂, which should shift nothing, yet its vacuum step lies 0.26 ± 0.05 V from that of the stack with no layer, for an unknown cause. So the zero of these shifts is unsure by about that much, and those from the blank were mostly more negative than the measured ones.", "threshold_shift_of_all_cells_V": {"mean": -0.575, "standard_error": 0.079, "cells": 125, "mean_from_the_stack_with_no_layer": -0.315}, "r2SCAN": {"vacuum_step_hafnia_less_silica_eV": -1.306, "slab_gap_eV": 3.706, "highest_filled_state_shares": {"Si": 0.01, "O": 0.94, "Hf": 0.04, "Nb": 0.01, "Li": 0.0}, "lowest_empty_state_shares": {"Si": 0.01, "O": 0.34, "Hf": 0.08, "Nb": 0.56, "Li": 0.01}, "threshold_shift_V": -0.835, "largest_force_left_eV_per_angstrom": 0.727, "dopants": {"Li": {"effective_coordination_number": 2.9, "oxygen_bond_angstrom": 1.945, "share_of_its_oxygens_on_Si": 0.6, "share_of_its_oxygens_on_Hf": 0.5}, "Nb": {"effective_coordination_number": 4.63, "oxygen_bond_angstrom": 1.918, "share_of_its_oxygens_on_Si": 0.26, "share_of_its_oxygens_on_Hf": 0.74}}, "Si_O_Si_bridges": 43, "oxygens_on_one_Si": 10, "O_O_bonds": 0}, "structure_from_the_learned_potentials": {"cell_angstrom": [10.5, 10.5, 29.0], "elements": "Si Si O O O Si O Si Si O O Si O O Si O O O O O O Si O O Si Si Si Si O O O Si O O O O Si O Si O O O O O Si O O O Si O O Si O Si O O Si O O O Si O Si O O O O O Si O Si O Hf O Hf O O O O O O O O O Hf Hf Hf Hf O O O O O O O Hf Hf Hf O O O O O Hf Hf O O O O Hf O Hf O O O Hf O Hf Hf O Hf O O Hf O O O O Hf Hf Hf O Hf O O O O O Hf O Hf O O O Nb Nb Nb Nb O O Li O O O O Li O Li O Li O O O O", "tags": "11010011101110000100101101000010011000100000001101111100010111110011101111111111112121212122211211222122222122221212212212121221212111212111122211111111111111111111", "positions_angstrom": [[1.105, 4.424, 14.448], [5.742, 7.545, 9.718], [6.332, 1.3, 5.421], [4.25, 4.874, 12.338], [5.314, 8.679, 8.629], [4.929, 1.329, 6.275], [4.747, 2.323, 11.687], [7.984, 4.472, 10.734], [9.557, 2.662, 12.913], [9.841, 3.925, 7.148], [6.373, 4.367, 10.927], [6.828, 4.473, 14.788], [0.204, 2.192, 11.871], [1.359, 10.039, 5.668], [8.41, 9.022, 7.615], [3.289, 8.158, 5.848], [5.456, 6.79, 6.644], [8.667, 5.94, 10.899], [3.045, 9.826, 7.861], [9.927, 9.384, 7.186], [4.507, 6.637, 10.193], [8.284, 3.799, 7.61], [2.288, 1.534, 10.597], [0.507, 9.274, 18.436], [10.483, 0.13, 6.313], [7.089, 8.966, 12.214], [7.74, 1.018, 6.196], [6.879, 6.454, 7.339], [4.402, 2.863, 6.355], [0.426, 1.409, 7.183], [10.266, 0.429, 10.062], [3.821, 6.833, 6.627], [3.861, 0.31, 5.585], [6.362, 3.795, 13.39], [8.136, 7.783, 12.715], [8.003, 7.577, 7.01], [0.567, 2.962, 7.574], [3.082, 6.84, 8.106], [0.687, 1.785, 10.387], [7.867, 2.301, 7.182], [8.279, 9.181, 9.207], [9.19, 0.723, 5.442], [6.716, 6.516, 8.958], [3.444, 5.372, 6.001], [4.472, 10.071, 8.634], [1.948, 3.514, 7.0], [1.166, 1.118, 14.37], [4.336, 0.073, 10.184], [2.856, 9.693, 6.231], [4.077, 2.346, 17.619], [8.638, 3.567, 11.92], [3.434, 5.799, 9.322], [6.326, 8.232, 10.996], [9.347, 7.125, 11.79], [8.104, 3.951, 9.202], [0.556, 2.949, 9.193], [3.469, 4.04, 6.95], [7.707, 5.838, 14.986], [7.447, 10.14, 6.977], [6.019, 9.399, 13.268], [5.397, 3.798, 12.076], [3.501, 0.3, 12.72], [2.797, 5.573, 12.136], [3.734, 5.023, 17.564], [3.98, 4.497, 8.456], [5.157, 0.792, 7.809], [2.395, 5.417, 10.522], [8.108, 10.121, 11.576], [3.686, 1.085, 11.302], [7.414, 4.981, 6.914], [9.212, 9.728, 10.431], [9.968, 8.371, 10.915], [7.617, 6.308, 19.384], [10.362, 3.802, 17.168], [7.567, 1.711, 19.413], [2.304, 7.874, 19.966], [7.108, 8.089, 18.545], [5.662, 6.033, 19.639], [0.653, 1.803, 18.347], [10.12, 8.632, 14.652], [1.814, 5.332, 19.374], [9.724, 5.4, 19.372], [2.29, 9.547, 23.57], [6.313, 1.063, 15.055], [2.288, 2.863, 22.045], [0.456, 3.813, 19.175], [5.787, 8.112, 22.05], [9.049, 5.282, 16.572], [4.038, 6.709, 21.564], [3.838, 1.896, 15.034], [9.29, 9.544, 23.575], [7.538, 9.231, 21.758], [2.287, 1.487, 23.517], [8.968, 0.124, 19.315], [8.798, 1.526, 13.77], [4.04, 0.198, 23.142], [8.929, 8.998, 17.995], [1.088, 7.531, 14.193], [2.288, 6.738, 23.52], [0.538, 9.231, 21.754], [0.541, 6.71, 21.563], [5.738, 0.247, 19.014], [0.538, 3.981, 21.752], [5.788, 2.864, 22.045], [7.539, 0.197, 23.143], [2.286, 4.296, 23.571], [7.537, 6.711, 21.564], [7.953, 3.501, 15.478], [4.037, 1.46, 21.561], [7.539, 5.447, 23.143], [0.541, 1.459, 21.559], [9.289, 2.863, 22.044], [9.269, 7.906, 19.872], [5.79, 4.292, 23.574], [5.785, 2.624, 19.959], [4.038, 5.447, 23.145], [7.54, 1.459, 21.56], [2.615, 9.151, 17.774], [0.539, 5.447, 23.142], [9.289, 6.734, 23.517], [0.554, 0.408, 19.657], [4.039, 3.981, 21.756], [2.332, 2.764, 19.97], [9.289, 8.113, 22.049], [1.964, 7.315, 17.546], [4.042, 9.234, 21.753], [9.288, 1.483, 23.513], [0.02, 6.626, 12.721], [2.29, 8.114, 22.047], [3.976, 1.65, 19.475], [0.539, 0.198, 23.141], [4.417, 8.167, 18.468], [3.733, 6.359, 19.194], [7.474, 1.994, 17.514], [5.788, 9.541, 23.579], [2.74, 7.039, 12.784], [9.289, 4.294, 23.572], [9.25, 2.778, 19.954], [0.655, 1.88, 16.309], [9.533, 7.139, 17.325], [0.598, 7.001, 19.146], [5.79, 1.481, 23.512], [7.539, 3.981, 21.755], [5.786, 6.732, 23.52], [3.89, 3.643, 16.355], [7.843, 1.544, 15.701], [5.778, 9.427, 17.71], [2.814, 0.38, 14.687], [1.88, 4.578, 13.06], [10.302, 3.498, 14.162], [4.04, 8.568, 13.1], [4.343, 9.801, 16.597], [2.582, 8.948, 14.617], [5.419, 4.419, 15.6], [7.612, 5.112, 17.818], [5.536, 0.67, 13.463], [2.009, 3.616, 15.589], [9.985, 10.45, 14.336], [7.434, 9.775, 16.777], [8.427, 7.685, 14.561], [0.634, 5.788, 15.198], [2.012, 0.369, 16.597], [9.598, 0.694, 16.205], [2.63, 0.066, 19.349]]}, "structure_after_r2SCAN": {"cell_angstrom": [10.5, 10.5, 29.0], "elements": "Si Si O O O Si O Si Si O O Si O O Si O O O O O O Si O O Si Si Si Si O O O Si O O O O Si O Si O O O O O Si O O O Si O O Si O Si O O Si O O O Si O Si O O O O O Si O Si O Hf O Hf O O O O O O O O O Hf Hf Hf Hf O O O O O O O Hf Hf Hf O O O O O Hf Hf O O O O Hf O Hf O O O Hf O Hf Hf O Hf O O Hf O O O O Hf Hf Hf O Hf O O O O O Hf O Hf O O O Nb Nb Nb Nb O O Li O O O O Li O Li O Li O O O O", "tags": "11010011101110000100101101000010011000100000001101111100010111110011101111111111112121212122211211222122222122221212212212121221212111212111122211111111111111111111", "positions_angstrom": [[0.878, 4.422, 14.376], [5.73, 7.536, 9.705], [6.332, 1.3, 5.421], [4.149, 4.869, 12.264], [5.314, 8.679, 8.629], [4.929, 1.329, 6.275], [4.679, 2.407, 11.418], [7.968, 4.54, 10.695], [9.454, 2.617, 12.789], [9.841, 3.925, 7.148], [6.345, 4.52, 10.86], [6.69, 4.424, 14.572], [0.118, 2.19, 11.772], [1.359, 10.039, 5.668], [8.41, 9.022, 7.615], [3.289, 8.158, 5.848], [5.456, 6.79, 6.644], [8.811, 5.925, 10.835], [3.045, 9.826, 7.861], [9.927, 9.384, 7.186], [4.495, 6.641, 10.19], [8.284, 3.799, 7.61], [2.23, 1.464, 10.544], [0.348, 9.225, 17.844], [10.483, 0.13, 6.313], [7.165, 8.812, 12.21], [7.74, 1.018, 6.196], [6.879, 6.454, 7.339], [4.402, 2.863, 6.355], [0.426, 1.409, 7.183], [10.235, 0.408, 10.003], [3.821, 6.833, 6.627], [3.861, 0.31, 5.585], [6.274, 3.706, 13.2], [8.23, 7.662, 12.652], [8.003, 7.577, 7.01], [0.567, 2.962, 7.574], [3.082, 6.84, 8.106], [0.646, 1.752, 10.327], [7.867, 2.301, 7.182], [8.279, 9.181, 9.207], [9.19, 0.723, 5.442], [6.716, 6.516, 8.958], [3.444, 5.372, 6.001], [4.472, 10.071, 8.634], [1.948, 3.514, 7.0], [1.099, 1.042, 14.094], [4.351, 0.064, 10.165], [2.856, 9.693, 6.231], [4.004, 2.456, 17.299], [8.558, 3.597, 11.888], [3.406, 5.81, 9.334], [6.351, 8.196, 10.977], [9.498, 7.09, 11.753], [8.104, 3.951, 9.202], [0.556, 2.949, 9.193], [3.469, 4.04, 6.95], [7.563, 5.776, 14.764], [7.447, 10.14, 6.977], [6.101, 9.184, 13.304], [5.318, 3.846, 11.915], [3.6, 0.333, 12.619], [2.7, 5.608, 12.19], [3.736, 5.219, 17.358], [3.98, 4.497, 8.456], [5.157, 0.792, 7.809], [2.332, 5.535, 10.547], [8.15, 10.02, 11.609], [3.67, 1.126, 11.188], [7.414, 4.981, 6.914], [9.233, 9.685, 10.416], [10.045, 8.355, 10.855], [7.482, 6.646, 18.91], [10.051, 3.608, 16.848], [7.388, 1.625, 19.002], [2.069, 7.773, 19.414], [7.025, 8.338, 17.858], [5.52, 6.96, 19.462], [0.422, 1.73, 18.018], [10.022, 8.633, 14.711], [1.577, 5.325, 18.758], [9.519, 5.37, 18.633], [2.07, 9.353, 23.124], [6.037, 1.255, 14.502], [2.068, 2.669, 21.598], [0.283, 3.737, 18.79], [5.568, 7.918, 21.604], [8.758, 5.143, 16.44], [3.819, 6.514, 21.118], [3.594, 2.239, 14.697], [9.07, 9.349, 23.128], [7.318, 9.036, 21.311], [2.068, 1.292, 23.071], [8.784, 0.055, 18.776], [8.68, 1.446, 13.582], [3.821, 0.003, 22.696], [8.815, 9.212, 17.182], [1.034, 7.526, 14.492], [2.069, 6.543, 23.073], [0.319, 9.036, 21.308], [0.322, 6.515, 21.117], [5.466, 0.121, 18.608], [0.318, 3.786, 21.305], [5.569, 2.669, 21.598], [7.32, 0.002, 22.697], [2.066, 4.101, 23.125], [7.317, 6.516, 21.118], [7.767, 3.43, 15.303], [3.818, 1.265, 21.114], [7.319, 5.252, 22.697], [0.321, 1.264, 21.112], [9.069, 2.668, 21.598], [9.138, 7.871, 19.4], [5.57, 4.097, 23.127], [5.58, 2.485, 19.547], [3.818, 5.253, 22.699], [7.32, 1.264, 21.114], [2.343, 9.185, 16.97], [0.32, 5.252, 22.696], [9.069, 6.539, 23.071], [0.42, 0.244, 19.209], [3.819, 3.787, 21.31], [2.136, 2.664, 19.54], [9.069, 7.918, 21.602], [1.493, 7.38, 16.622], [3.822, 9.039, 21.307], [9.069, 1.288, 23.067], [0.164, 6.712, 12.743], [2.07, 7.919, 21.601], [3.767, 1.512, 19.028], [0.32, 0.003, 22.694], [4.084, 8.206, 17.61], [3.616, 6.552, 18.88], [7.112, 1.886, 17.127], [5.568, 9.347, 23.132], [2.761, 6.98, 13.033], [9.07, 4.099, 23.125], [9.004, 2.751, 19.521], [0.384, 1.856, 15.971], [9.157, 7.167, 16.876], [0.35, 6.972, 18.454], [5.57, 1.287, 23.065], [7.32, 3.787, 21.308], [5.566, 6.538, 23.073], [3.744, 3.812, 16.144], [7.543, 1.392, 15.343], [5.542, 9.499, 17.155], [2.855, 0.596, 14.482], [1.749, 4.573, 13.039], [10.219, 3.317, 14.082], [4.211, 8.261, 13.277], [4.284, 10.221, 16.022], [2.457, 9.047, 14.818], [5.252, 4.517, 15.303], [7.169, 5.228, 17.591], [5.58, 0.403, 13.022], [1.806, 3.746, 15.566], [9.914, 10.375, 14.044], [7.155, 9.936, 16.067], [8.453, 7.444, 14.501], [0.158, 5.672, 15.082], [1.952, 0.65, 16.34], [9.403, 0.526, 15.992], [2.434, -0.054, 18.834]]}, "run_times": ["melt and quench of 2 cells with the learned potential PET-MAD, 64 runs (164 atoms): 2,127 to 5,883 s each on 4 vCPUs (AMD EPYC, Intel Xeon).", "r²SCAN relaxation, 125 runs (164 atoms): 100 to 627 s each on 16 vCPUs (AMD EPYC, Intel Xeon).", "HSE06 single point, 4 runs (164 atoms): 667 to 823 s each on 16 vCPUs (AMD EPYC, Intel Xeon)."]}